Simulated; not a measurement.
{"step": "Ru(C2H5)Cp(CO)2* + O* → Ru(C2H5)Cp(CO)* + CO2*", "covered_by": "O*, 10 in the cell, or 5.9 a nm²", "abbreviations": {"Cp": "cyclopentadienyl, C5H5"}, "face": "Ru(10-15)", "about": "Part of a network of reactions for the thermal atomic layer deposition of Ru on itself. The slab was cut from the crystal at rev-vdW-DF2's lattice (a = 2.711, c = 4.276 Å), and is 7.2 Å thick, with its lowest 50% of atoms held. It has narrow (0001) terraces, between steps of both close-packed sorts. In rev-vdW-DF2's tests of this slab with Cl, CO and an adatom, a finer k-mesh than the energies' moved an energy of adsorption by up to 0.01 eV (0.6%), a wider cell (where the site was the same) by 0.01 eV (0.6%), and more held layers by 0.13 eV (7.0%), where the percentages are of those energies' mean size.", "method": "Plane-wave PAW DFT in our DFT code. rev-vdW-DF2 made the structures and vibrations, from starts that learned potentials proposed, and r²SCAN+rVV10, optB88-vdW and RPBE are single points on those structures. optB88-vdW is close kin to rev-vdW-DF2, so their agreement shows little. RPBE has no dispersion, so it binds large fragments too weakly, to the slab and to each other. A star marks what is adsorbed. Energies are electronic, with no zero-point energy unless they say so. PET-MAD ran with D3 dispersion. The slab is Ru100, with its lowest 50 atoms held, in a cell of 1.69 nm² by 25 Å, with a dipole correction. Its k-mesh is 2×2 shifted for structures and 2×2 shifted for energies, which are extrapolated from a Gaussian smearing of 0.2 eV. Each energy had a search for lower electronic states. rev-vdW-DF2's also tested for a magnet, and the other methods have spin only where it found one. In a bond or a structure the slab's atoms are marked (s) and the layer's (l), and z is from the slab's highest atom under the layer alone. Atoms count as bonded within 1.22 times the sum of their covalent radii plus 0.1 Å, and hollows of different stacking aren't told apart. Wavenumbers are with the slab held still, so by the reduced mass the stretch of a bond to one of its atoms is too low, by up to about half where that atom is much the lighter. The layer is held still too, so the stretch of a heavy atom's bond to one of its light atoms can be several times too low. The layer's copies are spectators, and whatever the equation names is added to them. Every structure has that same count, which stay whole on the slab but are arranged anew, and its energy is taken against the layer alone, as its own search arranged it, which needn't be the lowest way. What is added can squeeze the spectators into the rest of a small cell, which can cost more than on a wide face at this coverage. Only a metal atom that is added, bare or in a complex, may bond to spectators, and not if one of its ligands is their like. Any other bond to one counts as another species, and so as another step. Whether such a layer would form, or last at a process's temperature, isn't tested here. Each reactant and product is at its lowest found, in a cell of its own with the whole layer. But Ru(C2H5)Cp(CO)2* was sought by landing the free molecule, so a lower form may lie behind a barrier. A path may pass through such a form, and the values still count from the given one.", "the_layer_alone_in_rev-vdW-DF2": {"copies_by_their_bonds": {"O to 3 Ru": 8, "O to 2 Ru": 2}}, "search": "The learned potential PET-MAD began 36 scans and 80 guesses with the bonds half made, tried tops in 96 further arrangements of the spectators, and refined the lowest. Another search began from a low pose of Ru(C2H5)Cp(CO)2* that DFT had relaxed. DFT tried only the lowest few paths, and a lower one may exist. Moves between sites, of the spectators too, are taken to be faster than the step.", "known_errors": ["Against 15 barriers of small molecules on Ru, Rh, Ir and NiAl, derived from measurements (three are those of functionals that match molecular beams, one of them RPBE), the mean absolute error was 0.41 eV (46% of the mean size) in rev-vdW-DF2, 0.50 (55%) in r²SCAN+rVV10, 0.35 (39%) in optB88-vdW and 0.16 (18%) in RPBE. On average rev-vdW-DF2 put the 7 from the gas 0.56 eV (77%) too low, the 5 splittings on the surface 0.29 eV (31%) too low and the 3 recombinations 0.28 eV (22%) too high. In rev-vdW-DF2, 29 differences between them of over 0.2 eV (0.87 on average) were 58% off, and 86% had the right sign. So rev-vdW-DF2 missed our pass mark (0.2 eV and 25%, with differences under 50% off and 85% right in sign). RPBE met it. Trends between faces are barely tested. No measured case had a halogen, a precursor or a large ligand, or was on Mo or a silicide.", "In all 26 whole reactions that were checked against tabulated enthalpies (of metal halides, carbonyls and RuO₄), all four methods put the way from the gaseous precursor to the film too far uphill, by a mean 1.6 to 1.9 eV a molecule (47% to 57% of the mean size). Their spread doesn't show this error, and how it's shared among the steps is unknown.", "That check is of clean faces. Among spectators only two values were checked, water's binding among O on Ru and CO's barrier to burning among O on Rh (with 0.44 of a layer, against the measured 0.5), and the mean absolute error was 0.18 eV (20% of the mean size) in rev-vdW-DF2, 0.33 (37%) in r²SCAN+rVV10, 0.18 (21%) in optB88-vdW and 0.27 (30%) in RPBE. These are too few for a pass.", "A lower arrangement may exist. A fragment that is no step's reactant has seldom had such a start.", "Of 161 random states and tops on covered faces, a search twice as long from another seed found one lower by over 0.1 eV for 29 (18%), by 1.12 eV at most, and only a higher one for 25. It found one for 1 of the 2 that had none.", "In 14 random cases with no spin in the narrower cells, VASP's r²SCAN+rVV10 gave the saddles' heights over their two ends within 0.008 eV of this program's on average (1.0% of their mean size), and 0.04 eV at worst."], "outcome": "The top is a saddle that was converged on DFT's forces, with a negative curvature along its mode. DFT relaxations from its two sides gave the structures before and after it. Those could stop at 0.05 eV/Å, so either may be a shelf and no true minimum. It's the highest point of a path of several stages, not all of which DFT followed.", "top_above_the_reactants_eV": {"covered": {"rev-vdW-DF2": 1.34, "r²SCAN+rVV10": 1.35, "optB88-vdW": 1.32, "RPBE": 1.56, "range": "0.24 eV, 17% of their mean size (0.03 eV without RPBE)"}}, "rates": {"about": "By transition-state theory, at kT/h over the highest in free energy of the top and the two sides, with no tunnelling, diffusion or count of equivalent paths. Where two fragments meet, a constant is per site, and is to be multiplied by both coverages. The adsorbate's atoms vibrate harmonically on a rigid slab, with imaginary modes and those under 50 cm⁻¹ raised to that, which understates the entropy of what is loosely bound. They leave out the layer's own vibrations and the entropy of its arrangements. The products apart have no energy here, so no rise to them is counted.", "°C": [200, 300, 400], "forward": {"rev-vdW-DF2_zero_point_change_to_the_top_eV": -0.02, "rev-vdW-DF2_prefactor_over_the_top_at_300_°C_per_s": "6.0e+12", "log10_rate_constant_per_s": {"rev-vdW-DF2": [-1.3, 1.2, 2.9], "r²SCAN+rVV10": [-1.5, 1.1, 2.8], "optB88-vdW": [-1.1, 1.3, 3.1], "RPBE": [-3.7, -0.8, 1.2], "range": [2.6, 2.1, 1.9], "range_without_RPBE": [0.4, 0.2, 0.3]}}}, "in_rev-vdW-DF2": {"apart": {"Ru(C2H5)Cp(CO)2*": "Ru to 5 Ru; C to 1 Ru (×3); C to 2 Ru (×2); O to 1 Ru (×2)", "O*": "O to 3 Ru"}, "along_the_path": {"before": {"eV_against_the_top_on_the_structures_mesh": -0.52, "parting_Ru1–C21_Å": 1.93, "forming_C21–O23_Å": 2.72, "bonded": "Ru to 5 Ru; C to 1 Ru (×3); C to 2 Ru (×2); O to 1 Ru (×2); O to 3 Ru"}, "top": {"eV_against_the_top_on_the_structures_mesh": 0.0, "parting_Ru1–C21_Å": 2.03, "forming_C21–O23_Å": 1.71, "bonded": "Ru to 5 Ru; C to 1 Ru (×4); C to 2 Ru; O to 1 Ru (×2); O to 3 Ru"}, "after": {"eV_against_the_top_on_the_structures_mesh": -0.56, "parting_Ru1–C21_Å": 2.13, "forming_C21–O23_Å": 1.34, "bonded": "Ru to 5 Ru; C to 1 Ru (×4); C to 2 Ru; O to 1 Ru (×2); O to 2 Ru"}}, "at_the_top": {"bonds_to_the_slab_Å": {"Ru1–Ru(s)": [2.71, 2.74, 2.76, 2.77, 2.79], "C9–Ru(s)": [2.29], "C11–Ru(s)": [2.31], "C13–Ru(s)": [2.19], "C19–Ru(s)": [2.12, 2.32], "O20–Ru(s)": [2.17], "C21–Ru(s)": [2.4], "O22–Ru(s)": [2.2], "O23–Ru(s)": [2.15, 2.16, 2.17]}, "own_bonds_Å": {"Ru1–C2": 2.25, "C2–C5": 1.52, "C9–C11": 1.41, "C11–C13": 1.47, "Ru1–C15": 2.37, "C13–C15": 1.46, "Ru1–C17": 2.2, "C9–C17": 1.47, "C15–C17": 1.44, "Ru1–C19": 1.97, "C19–O20": 1.24, "Ru1–C21": 2.03, "C21–O22": 1.22, "C21–O23": 1.71}, "bader_charge_e": -1.32, "bader_charges_e": {"Ru1": 0.51, "C2": -0.13, "C5": 0.03, "C9": -0.1, "C11": -0.1, "C13": -0.11, "C15": -0.12, "C17": -0.1, "C19": 0.48, "O20": -1.08, "C21": 0.86, "O22": -1.11, "O23": -0.86}, "work_function_eV": {"the_layer_alone": 5.87, "with_it": 5.41}, "wavenumbers_cm-1": "350i 78 100 124 134 147 152 159 171 191 212 229 243 251 268 290 295 308 320 335 353 360 369 416 427 439 486 565 599 609 684 776 787 817 825 856 910 926 933 946 958 976 997 1021 1046 1065 1153 1228 1240 1285 1310 1350 1357 1408 1420 1441 1450 1487 1557 2924 2975 2997 3019 3068 3080 3100 3122 3128 3146", "to_the_nearest_spectators_Å": ["H12–O(l) 2.15", "H4–O(l) 2.26", "C13–O(l) 2.67"]}}, "notes": ["Some of the clean face's values are from a cell of another width.", "The two faces' tops are bound in unlike ways, so their difference includes a change of path."], "doubts": ["Some of these results are doubtful; see the notes after them."], "notes_on_the_results": {"doubts": ["Past the top the new bond has formed, but the products are still joined. DFT didn't follow the rest of the way, so the barrier may be too low."]}, "run_times": ["a search for a fragment's layers with the learned potential PET-MAD (140 atoms): 4,876 s on 16 vCPUs (AMD EPYC).", "anneals by molecular dynamics, and relaxations with a learned potential, and not DFT (110 atoms): 48 s on one shared H100.", "relaxations with a learned potential, and not DFT (110 atoms): 1 s on one shared H100.", "rev-vdW-DF2 relaxation of a slab in our DFT code, 5 runs (110 atoms): 116 to 409 s each on 16 vCPUs (AMD EPYC, Intel Xeon).", "rev-vdW-DF2 single point on a slab in our DFT code, with a search for lower electronic states, 4 runs (110 to 133 atoms): 81 to 1,042 s each on 16 vCPUs (AMD EPYC, Intel Xeon).", "a search for a fragment's poses with the learned potential PET-MAD (122 atoms): 2,779 s on 16 vCPUs (AMD EPYC).", "a search for a step's saddles with the learned potential PET-MAD, 3 runs (123 to 133 atoms): 3,158 to 5,252 s each on 16 vCPUs (Intel Xeon).", "a search for a fragment's poses among spectators with the learned potential PET-MAD (132 atoms): 1,595 s on 16 vCPUs (AMD EPYC).", "rev-vdW-DF2 search for a saddle and its ends in our DFT code, with the learned potential PET-MAD choosing the steps, 2 runs (133 atoms): 1,911 to 2,795 s each on 16 vCPUs (AMD EPYC, Intel Xeon).", "r²SCAN+rVV10 single point on a slab in our DFT code, with a search for lower electronic states, 2 runs (110 to 133 atoms): 335 to 488 s each on 16 vCPUs (AMD EPYC, Intel Xeon).", "optB88-vdW single point on a slab in our DFT code, with a search for lower electronic states, 2 runs (110 to 133 atoms): 96 to 232 s each on 16 vCPUs (AMD EPYC, Intel Xeon).", "RPBE single point on a slab in our DFT code, with a search for lower electronic states, 2 runs (110 to 133 atoms): 61 to 245 s each on 16 vCPUs (AMD EPYC, Intel Xeon).", "rev-vdW-DF2 force constants of an adsorbate by finite differences in our DFT code, 4 runs (133 atoms): 2,067 to 3,808 s each on 16 vCPUs (Intel Xeon)."]}